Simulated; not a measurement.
{"fragment": "CH2CHCH2", "formula": "C3H5", "face": "IrAl(110)", "about": "Part of a network of reactions for the thermal atomic layer deposition of IrAl on itself. The slab was cut from the crystal at rev-vdW-DF2's lattice (a = 3.006 Å), and is 6.5 Å thick, with its lowest 50% of atoms held and Al and Ir outermost. In rev-vdW-DF2 it had the lowest surface energy, by only 1 to 3%, of 8 endings of 5 low-index faces that aren't polar, each in its smallest cell, at chemical potentials midway between those of the film's equilibria with its two neighbouring solids. In rev-vdW-DF2's tests of this slab with Cl, CO and an adatom, a finer k-mesh than the energies' moved an energy of adsorption by up to 0.04 eV (2.2%), a wider cell (where the site was the same) by 0.02 eV (1.0%), and more held layers by 0.08 eV (4.1%), where the percentages are of those energies' mean size.", "method": "Plane-wave PAW DFT. rev-vdW-DF2 made the structures and vibrations, from starts that learned potentials proposed, and r²SCAN+rVV10, optB88-vdW and RPBE are single points on those structures. optB88-vdW is close kin to rev-vdW-DF2, so their agreement shows little, and RPBE has no dispersion, so it binds large fragments too weakly. A star marks what is adsorbed. Each fragment is alone in its cell on a clean face, where a film that grows is crowded and rough. Energies are electronic, with no zero-point energy unless they say so. The slab is Al32Ir32, with its lowest 32 atoms held, in a cell of 1.02 nm² by 22.5 Å, with a dipole correction. Its k-mesh is 2×2 shifted for structures and 3×3 for energies, which are extrapolated from a Gaussian smearing of 0.2 eV. Each energy had a search for lower electronic states. rev-vdW-DF2's also tested for a magnet, and the other methods have spin only where it found one. Free molecules and solids were relaxed in rev-vdW-DF2 too, in cells and meshes of their own, and each method has one cutoff for them and the slab. Atoms count as bonded within 1.22 times the sum of their covalent radii plus 0.1 Å, and hollows of different stacking aren't told apart. Wavenumbers are with the slab held still, so by the reduced mass the stretch of a bond to one of its atoms is too low, by up to about half where that atom is much the lighter.", "search": "The learned potential PET-MAD relaxed 112 starts, which were made by docking it at random sites. It then tried 64 changes to the lowest. Another learned potential relaxed 144 more starts. DFT relaxed 3 of the proposed structures.", "known_errors": ["Against 9 binding energies of H, O and small molecules on Ru, Rh and Ir, derived from measurements, the mean absolute error was 0.33 eV (29% of the mean size) in rev-vdW-DF2, 0.49 (43%) in r²SCAN+rVV10, 0.33 (29%) in optB88-vdW and 0.29 (25%) in RPBE. In rev-vdW-DF2, all of them were too strong. RPBE's error is mostly that of NH₃ and two alkanes, which it binds too weakly or not at all. In rev-vdW-DF2, 7 differences between them of over 0.2 eV (0.61 on average) were 25% off, and 100% had the right sign. So rev-vdW-DF2 missed our pass mark (0.2 eV and 25%, with differences under 50% off and 85% right in sign). Trends between faces are barely tested. No measured case had a halogen, a precursor or a large ligand, or was on Mo or a compound.", "A random 75 early fragments were searched again, about three times as hard and from another seed. In rev-vdW-DF2 that found a state over 0.1 eV lower (3% of a mean formation energy) in 6 of them, by at most 0.8 eV. The larger ones among them had had about 50 to 65 starts on PET-MAD, where later ones have 112."], "first_starts_that_became_something_else_on_PET-MAD": {"cyclo[CH2CH2CH]*": 1}, "formation_energy_eV": {"reaction": "3 CH4(g) → CH2CHCH2* + 3.5 H2(g)", "rev-vdW-DF2": 1.93, "r²SCAN+rVV10": 2.1, "optB88-vdW": 2.01, "RPBE": 3.01, "range": "1.08 eV, 48% of their mean size (0.17 eV without RPBE)", "signs": "agree"}, "in_rev-vdW-DF2": {"bonded": "C to 1 Ir (×3)", "bonds_to_the_slab_Å": {"C1–Ir(s)": [2.21], "C4–Ir(s)": [2.32], "C6–Ir(s)": [2.18]}, "own_bonds_Å": {"C1–H2": 1.1, "C1–H3": 1.09, "C1–C4": 1.43, "C4–H5": 1.1, "C4–C6": 1.49, "C6–H7": 1.1, "C6–H8": 1.1}, "bader_charge_e": -0.23, "bader_charges_e": {"C1": -0.12, "H2": 0.02, "H3": 0.04, "C4": -0.11, "H5": 0.03, "C6": -0.11, "H7": 0.01, "H8": 0.01}, "work_function_eV": {"clean": 5.22, "with_it": 4.66}, "d_band_centre_of_the_bonded_atoms_when_clean_eV": -1.69, "largest_move_of_a_slab_atom_Å": 0.2, "wavenumbers_cm-1": "89 102 147 331 406 427 525 717 791 895 912 957 990 1034 1151 1193 1350 1424 1456 2961 2985 2994 3029 3089", "poses_and_their_eV_above_it_on_the_structures_mesh": [["C to 1 Ir (×3)", 0.0], ["C to 1 Ir; C to 1 Al and 1 Ir (×2)", 0.43]], "structure_Å": "C1 0.00 0.00 2.11; H2 -0.99 0.38 2.38; H3 0.82 0.59 2.52; C4 0.16 -1.41 2.00; H5 1.14 -1.83 2.29; C6 -0.98 -2.36 2.00; H7 -1.88 -1.93 2.45; H8 -0.74 -3.30 2.51; Ir(s) 0.35 -0.35 -0.04; Ir(s) -1.36 -2.74 -0.11"}, "run_times": ["a search for a fragment's poses with the learned potential PET-MAD (72 atoms): 287 s on 16 vCPUs (AMD EPYC).", "relaxations with a learned potential, and not DFT (72 atoms): 14 s on one shared H100.", "rev-vdW-DF2 relaxation of a slab, 4 runs (64 to 72 atoms): 18 to 160 s each on 16 vCPUs (AMD EPYC, Intel Xeon).", "rev-vdW-DF2 single point on a slab, with a search for lower electronic states, 3 runs (64 to 72 atoms): 18 to 173 s each on 16 vCPUs (AMD EPYC).", "r²SCAN+rVV10 single point on a slab, with a search for lower electronic states, 2 runs (64 to 72 atoms): 67 to 660 s each on 16 vCPUs (AMD EPYC, Intel Xeon).", "optB88-vdW single point on a slab, with a search for lower electronic states, 2 runs (64 to 72 atoms): 24 to 67 s each on 16 vCPUs (AMD EPYC, Intel Xeon).", "RPBE single point on a slab, with a search for lower electronic states, 2 runs (64 to 72 atoms): 18 to 23 s each on 16 vCPUs (AMD EPYC).", "rev-vdW-DF2 force constants of an adsorbate by finite differences in the DFT code, 2 runs (72 atoms): 267 to 280 s each on 16 vCPUs (AMD EPYC)."]}